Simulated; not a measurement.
{"formula": "Ti2CoPdCu2Al2", "space_group": "P-4m2", "property": "Bader charges", "method": {"name": "r²SCAN, with Bader's analysis of the density", "program": "our DFT code", "known_error": "In our tests on over 100 crystals, our DFT code's and VASP's mean charges of an element differed by 0.01 e in the median, and by about 0.3 e at most, in perchlorates, where our DFT code's match a calculation with all the electrons."}, "notes": ["Sites are numbered by element in the order of the structure's list, and are given only where an element's atoms differ by 0.05 e or more.", "A Bader charge is not an oxidation state: in a salt it's usually smaller, and in an alloy it also counts how the atoms share the space.", "Our own script averages the atoms' charges, and gives any maximum of the density on a bond between two like atoms of a non-metal or metalloid to those atoms.", "Electrons between the atoms, as in an electride, count as an atom's unless the density has a maximum there.", "The remaining notes are on the crystal's structure and ground state.", "r²SCAN puts the magnetic metals Cr, Fe and Co too low in energy beside many of their compounds, so one that has been made can seem unstable, most of all where that element is among its competing phases.", "r²SCAN can give a metal moments that are too large, or that the real one lacks, and can choose the wrong order."], "values": {"mean_charges_e": {"Ti": 1.38, "Co": -1.55, "Pd": -1.9, "Cu": -1.04, "Al": 1.39}, "charges_of_unlike_sites_e": {"Cu1": -1.18, "Cu2": -0.91}, "mean_basin_volumes_Å3": {"Ti": 9.9, "Co": 18.2, "Pd": 22.0, "Cu": 16.1, "Al": 8.3}}, "structure": {"cell": {"a": 4.23, "c": 6.082}, "sites": [["Ti", "2g", 0, 0.5, 0.2366], ["Co", "1a", 0, 0, 0], ["Pd", "1c", 0.5, 0.5, 0.5], ["Cu", "1b", 0.5, 0.5, 0], ["Cu", "1d", 0, 0, 0.5], ["Al", "2g", 0, 0.5, 0.7573]], "relaxed_in": "r²SCAN", "starting_structure": "a calculated one from the Open Quantum Materials Database"}, "ground_state": {"method": "r²SCAN", "program": "our DFT code", "energy_above_hull_meV_per_atom": 19, "magnetic_order": "antiferromagnetic"}, "run_times": {"this_property": ["Our DFT code, r²SCAN single point with Bader charges (16 atoms, 384 k-points, spin-polarised): 87 s on 16 vCPUs (AMD EPYC)."]}}